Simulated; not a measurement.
{"property": "hyperfine couplings of a paramagnetic defect, as ESR and ENDOR would see them", "host": "crystalline InGaZnO₄, with Ga and Zn ordered in rows", "formula": "InGaZnO4", "defect": "a vacancy of Ga", "symbol": "v_Ga", "charge": -2, "spin_S": "1/2", "method": "Every coupling is calculated by DFT, and not measured, in the plane-wave PAW program VASP 6.6.1 (a patched build), with the tensors as in Szász, Hornos, Marsman and Gali (Phys. Rev. B 88, 075202). Each is under its method's name: the screened hybrid HSE06; DD-PBE0, an unscreened hybrid with a share of 1/ε∞ = 0.247 of exact exchange (with ε∞ from r²SCAN in our DFT code); the meta-GGA r²SCAN; or the GGA PBEsol. With less exact exchange a trapped carrier tends to spread further. The cell has 168 sites, on r²SCAN's lattice from our DFT code, with the Γ point alone, a cutoff of 405 eV and the PAW files Ga_d_GW, In_d, O and Zn_GW. The starting structure and the spin came from an earlier search over sites, shapes and spins, in r²SCAN and HSE06 in our DFT code. HSE06 relaxed it at that spin, aiming at forces under 0.05 eV/Å. Each method was then made self-consistent at that one structure and spin, from HSE06's orbitals. The contact term includes VASP's perturbative term for the core's polarisation at O, which VASP finds with a GGA's potential in every method. It leaves out the frozen core's polarisation at Ga, In and Zn. The calculation is scalar-relativistic, with no spin–orbit coupling, and so has no g shift and no orbital term. It has no vibrations either. Nuclear spins, moments and abundances are from EasySpin's table, after Stone (IAEA INDC(NDS)-0658 and 0650). For Zn the quadrupole moment is from Stone's later table (INDC(NDS)-0833).", "lab_check": "For nuclei other than transition-metal guests' own, the method passed its check against 73 measured couplings of 45 centres: HSE06's median error in a coupling's size was 7%, with 65 within 30%. DD-PBE0's was 7%, r²SCAN's 10% and PBEsol's 19%. HSE06's median error in 16 measured quadrupole couplings' sizes was 8%, and 58 of 71 centres had the point group of their source's model. Signs weren't checked, and many of the measured values were read from abstracts or from others' tables. Another 8 measured centres have no finished calculation.", "known_error": "In tests in HSE06 on a few centres, the largest coupling of the atom with the most spin changed by up to 7% in a cell twice as large (5 centres, in SiC, AlN, Si₃N₄ and HfO₂), by up to 3% with a higher cutoff and finer grids (9 centres), and by under 1% when relaxed further (10). In the first two of those tests, weaker couplings changed by up to 11% and 6%. All of those were at the Γ point. For five more centres in smaller cells of InGaZnO₄, In₂O₃ and ZnO, three of them at a mean-value point, the higher cutoff and finer grids changed none by over 4%. In narrower gaps the spin reaches further, and the errors are larger: for Se⁺ in Si, in PBEsol, 512 sites on a mesh changed the nearest Si's coupling by about 20%, and a weaker one by over a factor of two. Each PAW file was tested on a few small radicals or free ions, against all-electron X2C in PySCF in the same functional, with the coupling's operator by our own code. Each isotope below has VASP's error in a for the worst test with s-like spin, and for the worst with pure p or d spin, whose a comes from polarisation alone, where there was such a test. Those errors are percentages of the all-electron HSE06 value, and a positive one lies on the side away from zero. With p or d spin, much of r²SCAN's and PBEsol's difference from HSE06 in a is this error in the core's treatment, so b and the atoms' spins compare the functionals more fairly. The field gradients weren't tested in that way. Quadrupole couplings of B, Zn, Ga, Ge and In may be somewhat off. Searching 61 defects again, with three times the random moves, found a lower state at 7 of their 183 stable charges (4%).", "definitions": "Couplings are for H = S·A·I, with the state's whole spin S, and include the sign of the isotope's magnetic moment. The isotropic part a is the contact term. The axial part b is half of the dipolar principal value of largest size, so an axial tensor has a + 2b along its axis and a − b across it. At g = 2, 28.0 MHz splits a line by 1 mT. Vzz is the electric field gradient's principal value of largest size, and η is |Vxx − Vyy|/|Vzz|. In the methods other than HSE06, b and Vzz are from the principal values whose axes lie nearest to HSE06's. An atom's spin is the net spin, in electrons, of all the space that is nearer to it than to any other atom, so a vacancy's is shared among its neighbours. The parts by angular momentum are those within its PAW sphere, which misses much of a diffuse orbital and can take in some of a neighbour's. Places are in Å from the defect's middle. They and the axes are in the Cartesian frame of the primitive cell below. A small v is a vacancy.", "notes": ["In the search this charge was never the lowest, at any Fermi level in the gap, so it would be seen only out of equilibrium, as after light or irradiation.", "The search met a lower state, at this charge or another, in which the host had rearranged further or another defect had formed. That state wasn't taken as a start.", "The search left doubts about this state, such as whether the rearranged host holds its carrier as much as the defect does, or whether it's the lowest."], "structure_in_HSE06": {"in_words": "A 5-fold site of Ga is empty.", "atoms_as_element_x_y_z_spin": ["O 1.76 1.01 -0.39 0.88", "O 0.01 0.01 2.11 0.02", "O -1.85 1.11 -0.37 0.00", "O 0.05 -2.16 -0.38 0.00", "O 0.06 0.03 -2.64 0.00", "Zn -1.66 0.93 -2.36 0.00"]}, "spin_on_all_atoms_by_element": {"HSE06": {"Ga": -0.01, "In": 0.0, "O": 0.99, "Zn": 0.01}, "DD-PBE0": {"Ga": -0.01, "In": 0.0, "O": 0.99, "Zn": 0.01}, "r²SCAN": {"Ga": -0.01, "In": 0.0, "O": 0.98, "Zn": 0.03}, "PBEsol": {"Ga": -0.01, "In": 0.0, "O": 0.93, "Zn": 0.07}}, "isotopes": {"¹⁷O": {"I": "5/2", "γ/2π_MHz/T": -5.774, "Q_barn": -0.0256, "natural_abundance_percent": 0.038, "tests_on_radicals": {"with s-like spin": {"all_electron_a_in_HSE06_MHz": -275, "VASP's_error_percent": {"HSE06": 3, "r²SCAN": 15, "PBEsol": 6}}, "with pure p spin": {"all_electron_a_in_HSE06_MHz": -58.8, "VASP's_error_percent": {"HSE06": 5, "r²SCAN": 69, "PBEsol": 19}}, "VASP's_error_in_b_in_HSE06_percent": 2}}, "⁶⁹Ga": {"I": "3/2", "γ/2π_MHz/T": 10.248, "Q_barn": 0.171, "natural_abundance_percent": 60.108, "tests_on_radicals": {"with s-like spin": {"all_electron_a_in_HSE06_MHz": 1783, "VASP's_error_percent": {"HSE06": -1, "r²SCAN": -3, "PBEsol": 0}}, "with pure p spin": {"all_electron_a_in_HSE06_MHz": -310, "VASP's_error_percent": {"HSE06": 22, "r²SCAN": 31, "PBEsol": 5}}, "VASP's_error_in_b_in_HSE06_percent": -2}}, "⁶⁷Zn": {"I": "5/2", "γ/2π_MHz/T": 2.669, "Q_barn": 0.122, "natural_abundance_percent": 4.1, "tests_on_radicals": {"with s-like spin": {"all_electron_a_in_HSE06_MHz": 577, "VASP's_error_percent": {"HSE06": -2, "r²SCAN": -1, "PBEsol": 0}}, "VASP's_error_in_b_in_HSE06_percent": 3}}, "¹¹⁵In": {"I": "9/2", "γ/2π_MHz/T": 9.386, "Q_barn": 0.77, "natural_abundance_percent": 95.71, "tests_on_radicals": {"with s-like spin": {"all_electron_a_in_HSE06_MHz": 3007, "VASP's_error_percent": {"HSE06": -3, "r²SCAN": 0, "PBEsol": 1}}, "with pure p spin": {"all_electron_a_in_HSE06_MHz": -489, "VASP's_error_percent": {"HSE06": -3, "r²SCAN": 2, "PBEsol": -2}}, "VASP's_error_in_b_in_HSE06_percent": 0}}}, "about_the_shells": "No symmetry was imposed on the runs. The approximate point group has those of the crystal's operations that keep the nearby atoms within 0.07 Å (0.2 Å in a flexible network, if its bonds match), and the main spins and their couplings within 15%, in HSE06 or on a mesh if one was run. Spins and tensors are averaged over it, since the supercell and its k-point often have less symmetry than the defect. Where they split like nuclei by more than that, the group found is too low. A shell is the nuclei of one element that lie about as far from the defect's middle and whose principal values match within about 5% of the largest, by symmetry or by chance. Its values are their mean, and its place, neighbours and axis are those of one of them. Only the defect's own atoms, those with the most spin and the most strongly coupled are given, and none that lies nearly as close to the defect's image in the next cell. The values are for one frozen structure, whose spin can be gathered on fewer atoms than ESR finds. A real centre that hops or tunnels between like distortions shows their average, and one on another of the host's sites may differ.", "approximate_point_group": "Cs", "shells": [{"nucleus": "¹⁷O", "count": 1, "role": "the one with the most spin in HSE06", "place_Å": "1.76 1.01 -0.39", "neighbours": "2 Zn at 1.97 Å and 1 Ga at 2.15 Å", "spin_on_each_atom": {"HSE06": 0.875, "DD-PBE0": 0.876, "r²SCAN": 0.761, "PBEsol": 0.534}, "spin_in_its_sphere_in_HSE06": {"s": 0.013, "p": 0.694}, "isotropic_a_MHz": {"HSE06": -51.2, "DD-PBE0": -50.9, "r²SCAN": -93.3, "PBEsol": -19.7}, "core's_part_of_a_in_HSE06_MHz": 110, "axial_b_MHz": {"HSE06": -128, "DD-PBE0": -128, "r²SCAN": -113, "PBEsol": -76.6}, "principal_values_in_HSE06_MHz": [-307, 77.2, 76.7], "axis_of_b_in_HSE06": "0.75 0.43 -0.50", "quadrupole_coupling_eQVzz/h_MHz": {"HSE06": -14.3, "DD-PBE0": -14.3, "r²SCAN": -11.9, "PBEsol": -6.52}, "η_in_HSE06": 0.06}, {"nucleus": "⁶⁹Ga", "count": 1, "place_Å": "1.62 0.93 -2.54", "from_the_nearest_atom_with_the_most_spin_Å": 2.15, "neighbours": "5 O at 1.81 to 2.15 Å", "spin_on_each_atom": {"HSE06": -0.005, "DD-PBE0": -0.005, "r²SCAN": -0.007, "PBEsol": -0.005}, "spin_in_its_sphere_in_HSE06": {"s": -0.003, "p": -0.005, "d": 0.001}, "isotropic_a_MHz": {"HSE06": -53.6, "DD-PBE0": -53.3, "r²SCAN": -49.4, "PBEsol": -39.3}, "axial_b_MHz": {"HSE06": -0.84, "DD-PBE0": -0.85, "r²SCAN": -1.03, "PBEsol": 0.25}, "principal_values_in_HSE06_MHz": [-55.3, -53.2, -52.4], "axis_of_b_in_HSE06": "0.83 0.48 0.29", "quadrupole_coupling_eQVzz/h_MHz": {"HSE06": -20.8, "DD-PBE0": -20.8, "r²SCAN": -18.7, "PBEsol": -15.9}, "η_in_HSE06": 0.31}, {"nucleus": "⁶⁷Zn", "count": 2, "place_Å": "1.61 2.91 0.12", "from_the_nearest_atom_with_the_most_spin_Å": 1.97, "neighbours": "4 O at 1.95 to 2.01 Å", "spin_on_each_atom": {"HSE06": 0.007, "DD-PBE0": 0.007, "r²SCAN": 0.014, "PBEsol": 0.017}, "spin_in_its_sphere_in_HSE06": {"s": -0.004, "p": -0.005, "d": 0.015}, "isotropic_a_MHz": {"HSE06": -17.8, "DD-PBE0": -17.6, "r²SCAN": -19.5, "PBEsol": -15.3}, "axial_b_MHz": {"HSE06": -1.76, "DD-PBE0": -1.77, "r²SCAN": -2.43, "PBEsol": -2.1}, "principal_values_in_HSE06_MHz": [-21.3, -17.4, -14.7], "axis_of_b_in_HSE06": "0.48 -0.09 0.87", "quadrupole_coupling_eQVzz/h_MHz": {"HSE06": 9.09, "DD-PBE0": 9.12, "r²SCAN": 8.72, "PBEsol": 8.12}, "η_in_HSE06": 0.96}, {"nucleus": "¹⁷O", "count": 2, "place_Å": "1.59 2.82 -2.24", "from_the_nearest_atom_with_the_most_spin_Å": 2.59, "neighbours": "2 Ga at 1.91 Å and 1 Zn at 1.99 Å", "spin_on_each_atom": {"HSE06": 0.035, "DD-PBE0": 0.035, "r²SCAN": 0.045, "PBEsol": 0.048}, "spin_in_its_sphere_in_HSE06": {"s": 0.001, "p": 0.033}, "isotropic_a_MHz": {"HSE06": -7.18, "DD-PBE0": -7.19, "r²SCAN": -7.2, "PBEsol": -2.73}, "core's_part_of_a_in_HSE06_MHz": 5.37, "axial_b_MHz": {"HSE06": -6.95, "DD-PBE0": -6.92, "r²SCAN": -8.43, "PBEsol": -8.13}, "principal_values_in_HSE06_MHz": [-21.1, -0.39, -0.06], "axis_of_b_in_HSE06": "0.20 -0.61 0.76", "quadrupole_coupling_eQVzz/h_MHz": {"HSE06": 4.87, "DD-PBE0": 4.88, "r²SCAN": 4.6, "PBEsol": 4.46}, "η_in_HSE06": 0.62}, {"nucleus": "¹⁷O", "count": 1, "place_Å": "0.01 0.01 2.11", "from_the_nearest_atom_with_the_most_spin_Å": 3.22, "neighbours": "3 In at 2.09 to 2.10 Å", "spin_on_each_atom": {"HSE06": 0.019, "DD-PBE0": 0.018, "r²SCAN": 0.044, "PBEsol": 0.069}, "spin_in_its_sphere_in_HSE06": {"s": 0.001, "p": 0.018}, "isotropic_a_MHz": {"HSE06": -4.92, "DD-PBE0": -4.93, "r²SCAN": -8.84, "PBEsol": -6.96}, "core's_part_of_a_in_HSE06_MHz": 2.81, "axial_b_MHz": {"HSE06": -3.51, "DD-PBE0": -3.44, "r²SCAN": -7.32, "PBEsol": -10.3}, "principal_values_in_HSE06_MHz": [-11.9, -1.44, -1.39], "axis_of_b_in_HSE06": "-0.46 -0.26 0.85", "quadrupole_coupling_eQVzz/h_MHz": {"HSE06": 3.42, "DD-PBE0": 3.43, "r²SCAN": 2.98, "PBEsol": 2.45}, "η_in_HSE06": 0.18}, {"nucleus": "¹¹⁵In", "count": 2, "place_Å": "0.00 -1.87 3.03", "from_the_nearest_atom_with_the_most_spin_Å": 4.81, "neighbours": "6 O at 2.09 to 2.25 Å", "spin_on_each_atom": {"HSE06": 0.0, "DD-PBE0": 0.0, "r²SCAN": 0.0, "PBEsol": 0.0}, "isotropic_a_MHz": {"HSE06": -9.71, "DD-PBE0": -9.29, "r²SCAN": -22.5, "PBEsol": -26.3}, "axial_b_MHz": {"HSE06": 0.35, "DD-PBE0": 0.34, "r²SCAN": 0.59, "PBEsol": 0.84}, "principal_values_in_HSE06_MHz": [-10.1, -10.0, -9.02], "axis_of_b_in_HSE06": "0.06 0.89 -0.45", "quadrupole_coupling_eQVzz/h_MHz": {"HSE06": 195, "DD-PBE0": 195, "r²SCAN": 184, "PBEsol": 186}, "η_in_HSE06": 0.69}, {"nucleus": "⁶⁹Ga", "count": 2, "place_Å": "-0.02 3.81 -2.47", "from_the_nearest_atom_with_the_most_spin_Å": 3.92, "neighbours": "5 O at 1.82 to 2.18 Å", "spin_on_each_atom": {"HSE06": 0.0, "DD-PBE0": 0.001, "r²SCAN": 0.0, "PBEsol": 0.0}, "spin_in_its_sphere_in_HSE06": {"d": 0.001}, "isotropic_a_MHz": {"HSE06": -5.3, "DD-PBE0": -5.08, "r²SCAN": -8.56, "PBEsol": -4.51}, "axial_b_MHz": {"HSE06": 0.73, "DD-PBE0": 0.74, "r²SCAN": 0.63, "PBEsol": 0.4}, "principal_values_in_HSE06_MHz": [-6.25, -5.82, -3.83], "axis_of_b_in_HSE06": "0.87 -0.47 0.17", "quadrupole_coupling_eQVzz/h_MHz": {"HSE06": -15.9, "DD-PBE0": -15.9, "r²SCAN": -15.0, "PBEsol": -14.2}, "η_in_HSE06": 0.74}, {"nucleus": "¹¹⁵In", "count": 1, "place_Å": "1.62 0.94 3.09", "from_the_nearest_atom_with_the_most_spin_Å": 3.49, "neighbours": "6 O at 2.10 to 2.25 Å", "spin_on_each_atom": {"HSE06": -0.001, "DD-PBE0": -0.001, "r²SCAN": -0.001, "PBEsol": -0.001}, "isotropic_a_MHz": {"HSE06": -4.37, "DD-PBE0": -4.21, "r²SCAN": -11.2, "PBEsol": -18.6}, "axial_b_MHz": {"HSE06": 0.25, "DD-PBE0": 0.25, "r²SCAN": 0.25, "PBEsol": 0.05}, "principal_values_in_HSE06_MHz": [-4.77, -4.47, -3.86], "axis_of_b_in_HSE06": "-0.23 -0.13 0.97", "quadrupole_coupling_eQVzz/h_MHz": {"HSE06": 193, "DD-PBE0": 193, "r²SCAN": 184, "PBEsol": 190}, "η_in_HSE06": 0.32}], "agreement_between_methods": {"about": "Each is against HSE06. The overlap is 1 − Σ|s − s′|/Σ(|s| + |s′|) over all atoms, and is 1 where their spins are the same. The counts and the mean are over the shells above that have a principal value of 5 MHz or more in HSE06, and the mean is of the changes' sizes, in the principal value whose axis lies nearest to that of HSE06's largest. DD-PBE0 has nearly HSE06's share of exact exchange in this host, so their agreement is little test.", "DD-PBE0": {"overlap_of_the_atoms'_spins": 1.0, "shells_with_the_same_sign_of_a": "7 of 7", "same_strongest_shell": true, "mean_change_in_the_largest_principal_value_percent": 1}, "r²SCAN": {"overlap_of_the_atoms'_spins": 0.88, "shells_with_the_same_sign_of_a": "7 of 7", "same_strongest_shell": true, "mean_change_in_the_largest_principal_value_percent": 45}, "PBEsol": {"overlap_of_the_atoms'_spins": 0.66, "shells_with_the_same_sign_of_a": "7 of 7", "same_strongest_shell": true, "mean_change_in_the_largest_principal_value_percent": 58}}, "host_crystal": {"space_group": "P2/m", "primitive_cell_Å": ["6.6346 0.0248 0.0275", "-1.6479 2.8543 0.0000", "1.6985 0.9806 8.6074"], "supercell_matrix": [[-2, -3, 1], [0, 3, -1], [-1, -3, -1]], "nearest_image_Å": 13.2}, "run_times": ["a rough start in PBEsol or PBEsol+U, an HSE06 relaxation, and the couplings in HSE06 and then in the three other methods, in VASP (167 atoms): 12,173 s on 32 vCPUs (AMD EPYC)."]}